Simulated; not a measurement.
{"formula": "LaAgSe2", "space_group": "Pm", "property": "refractive index and optical absorption", "method": {"name": "r²SCAN+rVV10 by independent particles, moved to HSE06's gap, without excitons, local fields, phonons or spin–orbit coupling", "program": "dft", "known_error": "In our tests on 54 crystals with direct gaps over 1.2 eV, it missed the refractive index measured below the gap by 3% on average, while Abbe numbers were about a quarter too high, and absorption near the edge was often only half the measured."}, "notes": ["r²SCAN+rVV10 misplaces the f levels of La, so the transitions from or to them are unreliable.", "The onsets share the error of HSE06's gap. In our tests on 80 compounds of Cu or Ag, HSE06 missed the measured gap by 0.35 eV on average, and was usually too narrow.", "Coordinates of k are in the reciprocal axes of the conventional cell.", "The remaining notes are on the crystal's structure and ground state.", "r²SCAN+rVV10 puts Cu's and Ag's filled d levels too high, so such a compound's gap is typically 0.6 to 1.1 eV too narrow, and can close."], "caution": "Some of these results are doubtful; see the notes after them.", "structure": {"cell": {"a": 4.017, "b": 4.609, "c": 5.703, "beta": 104.19}, "sites": [["Ag", "1a", 0, 0, 0], ["La", "1b", 0.0301, 0.5, 0.4795], ["Se", "1a", 0.4848, 0, 0.3992], ["Se", "1b", 0.7157, 0.5, 0.8987]], "relaxed_in": "r²SCAN+rVV10", "starting_structure": "a calculated one from the Alexandria database"}, "values": {"refractive_index_at_long_wavelengths": 2.93, "electronic_permittivity": 8.56, "refractive_index_at_589_nm": 3.33, "refractive_index_at_589_nm_by_polarisation": {"at 19° from c": 3.25, "along b": 3.28, "at 33° from a": 3.47}, "birefringence_at_long_wavelengths": 0.111, "birefringence_at_589_nm": 0.216, "abbe_number": null, "onset_of_direct_absorption_at_1_per_μm_eV": 1.5, "onset_above_band_gap_eV": 0.91, "onset_of_direct_absorption_at_10_per_μm_eV": 2.31, "direct_absorption_at_589_nm_per_μm": 6.3, "efficiency_of_an_ideal_solar_cell_0.5_μm_thick_by_direct_absorption_percent": 8.4}, "ground_state": {"method": "r²SCAN+rVV10", "program": "dft", "energy_above_hull_meV_per_atom": 111, "magnetic_order": "none"}, "notes_on_the_results": {"notes": ["Every transition is moved up by 0.39 eV, which makes the least direct gap 1.35 eV, as in HSE06. The band gap in HSE06 is 0.59 eV, and without phonons nothing is absorbed between the two.", "The transition across r²SCAN+rVV10's least direct gap, at the zone-boundary point k = (0, 0, 0.5), is weak: its Kane energy 2|p|²/m is 0.27 eV, as a mean over polarisations. The first transition at that point whose mean Kane energy is 1 eV or more lies 0.53 eV higher.", "Some polarisation reaches 1 per μm at 1.39 eV, and at 1.86 eV all of them do, a spread of 0.47 eV. The first polarisation lies at 16° from c and the last along b, 90° apart.", "Up to 8 eV, the mean ε₂, smoothed by 0.1 eV, has peaks of 10 at 3.3 eV, 10 at 4.3 eV and 9.6 at 5.6 eV.", "Light of 589 nm lies above the direct gap, so the index there is the real part of a complex one, which we haven't tested and which can change fast with the wavelength. The mean index rises by 0.0222 from 656 to 486 nm, for an Abbe number of 105.2, which doesn't count, since the crystal absorbs at or near those wavelengths.", "Sunlight (AM1.5G) offers 62.6 mA/cm² above the band gap of 0.59 eV, of which a film 500 nm thick on a mirror, with no reflection at its front, absorbs 29.7 by direct transitions. With only the radiative loss of a perfect absorber with that gap, a film's efficiency would be 8.4%. With so indirect a gap a real film also absorbs with a phonon's help, as silicon does, and could be far more efficient.", "The remaining notes are on the crystal's structure and ground state.", "The crystal's relaxation moved far from the starting structure.", "Another structure of this formula, one built by analogy with a form of LaCuSe₂, in space group P2_1/c, lies 111 meV per atom below the crystal."]}, "run_times": {"this_property": ["HSE06 single point with band energies (4 atoms, 144 k-points, bands at 4 k-points): 31 s on 16 vCPUs (Intel Xeon).", "HSE06 single point (4 atoms, 144 k-points): 9 s on 16 vCPUs (AMD EPYC).", "r²SCAN+rVV10 single point with independent-particle optics (4 atoms, 300 k-points, 75-point k-mesh for the optics, 63 bands, k·p interpolation between the k-points): 58 s on 4 vCPUs (Intel Xeon).", "r²SCAN+rVV10 single point with independent-particle optics (4 atoms, 300 k-points, 1 k-point for the optics, 19 empty bands): 44 s on 4 vCPUs (Intel Xeon).", "Together these used 17 vCPU-minutes."]}}